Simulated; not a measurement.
{"material": "amorphous SiO₂/largely crystalline HfO₂ with an oxide layer of La, at 10.9×10¹⁴ cations/cm²", "family": "thinner and thicker dipole layers between amorphous silica and largely crystalline hafnia", "design": {"dopant": "La", "codopant": null, "share": 50, "cations": 12}, "added_cations_1e14_per_cm2": {"La": 10.88}, "method": "Learned potentials made this structure. NEP89 quenched the two films, and PET-MAD relaxed them, and then, with every mass set to 25 u, melted the middle of the stack at 5000 K, held it at 3200 K for 4.5 ps, cooled it to 1400 K in 9 ps and then to 100 K, and relaxed it. r²SCAN at 500 eV (PAW, Γ point, dipole correction) then relaxed it for up to 12 steps, towards 0.12 eV/Å. Atoms tagged 0 stayed where the potentials put them, and those tagged 2 moved as one body. The undoped stacks' and crystalline oxides' values were calculated beforehand in the DFT code, with the same PAW files. A threshold shift is the vacuum step of a blank, which is the same stack with a layer of HfO₂, less this stack's. The blank's layer has as many cations as this one. What HSE06 adds to the blank is taken from a blank with eight. No cell was tested for whether bonds still join the silica to the hafnia.", "check_against_measurements": "At this dose the method failed its check. With La, Al and Y, mean shifts from the blank were 0.37 V off, where predicting no shift gives 0.29, though the three came out in the measured order. From the stack with no layer, which wasn't the check's zero, they were 0.20 V off. The measured values were interpolated or scaled from other doses, and the other elements and quantities are unchecked at this one. Measured with La alone, in other stacks: −55 mV for each 10¹⁴/cm² (Suarez-Segovia et al., IEEE Electron Device Letters), and −0.35 V from a cap of unknown dose (Sato et al., VLSI Symposium 2008).", "limits": "There is no silicon channel, gate metal or fixed charge, and the layer was put at the interface by hand. The potentials have no explicit long-range electrostatics. PET-MAD's energies favour large dipoles more than r²SCAN's do, so it probably exaggerates differences between layers. The slab's free faces can set its gap. The melt's height is fixed by an assumed volume for each oxide, which the added thickness mostly repeats.", "note": "This is one small glass. Its step scatters from glass to glass by 0.6 to 1.2 V, depending on the layer, so only the mean of many is a prediction. A state's shares are as the DFT code divides it among the atoms, and another division would give other shares.", "zero_of_the_shifts": "The blank only adds HfO₂ to HfO₂, which should shift nothing, yet its vacuum step lies 0.41 ± 0.05 V from that of the stack with no layer, for an unknown cause. So the zero of these shifts is unsure by about that much, and those from the blank were mostly more negative than the measured ones.", "threshold_shift_of_all_cells_V": {"mean": -0.911, "standard_error": 0.063, "cells": 128, "mean_from_the_stack_with_no_layer": -0.501}, "r2SCAN": {"vacuum_step_hafnia_less_silica_eV": 0.623, "slab_gap_eV": 3.483, "highest_filled_state_shares": {"Si": 0.0, "O": 0.95, "Hf": 0.05, "La": 0.01}, "lowest_empty_state_shares": {"Si": 0.25, "O": 0.69, "Hf": 0.0, "La": 0.07}, "threshold_shift_V": -2.348, "largest_force_left_eV_per_angstrom": 0.064, "dopants": {"La": {"effective_coordination_number": 5.19, "oxygen_bond_angstrom": 2.404, "share_of_its_oxygens_on_Si": 0.42, "share_of_its_oxygens_on_Hf": 0.5}}, "Si_O_Si_bridges": 40, "oxygens_on_one_Si": 16, "O_O_bonds": 0}, "structure_from_the_learned_potentials": {"cell_angstrom": [10.5, 10.5, 31.0], "elements": "Si Si O O O O Si Si O Si Si Si O O Si O O O O O Si Si Si O Si Si O O Si Si O Si O O O O O Si Si O O O O O O O O O O O Si O Si O O O Si O O O Si O O O O O O O O Si Si O O O O O O O O Hf Hf O Hf Hf O O Hf O O Hf Hf O O O Hf O O O O O O O Hf O O Hf Hf Hf Hf O O Hf Hf O O O Hf Hf O O O O O O Hf O O Hf Hf O O O O Hf O O Hf O O O Hf O Hf O O La O O O La La O La O O O La O O O O La O O La O O La La La O La La O", "tags": "010100010111011111010101011000001110111100011011101101011010000110011010122222112222222112211212121211111112222112212221112122121212211111221111111111111111111111111111111111", "positions_angstrom": [[0.085, 1.847, 6.256], [1.128, 8.266, 9.327], [5.733, 1.923, 8.918], [1.399, 2.355, 10.979], [9.48, 2.924, 5.624], [9.494, 8.159, 6.195], [8.336, 3.964, 6.251], [2.165, 8.977, 12.112], [6.788, 7.422, 5.966], [6.231, 1.65, 14.417], [6.932, 1.688, 10.004], [8.79, 0.786, 13.124], [6.843, 3.628, 5.677], [8.223, 8.776, 10.363], [2.737, 3.245, 11.262], [5.772, 3.149, 14.761], [0.666, 4.413, 16.565], [6.61, 0.306, 10.769], [8.656, 5.58, 6.147], [5.993, 8.522, 11.924], [0.212, 9.227, 6.547], [3.527, 1.078, 13.359], [4.4, 2.756, 8.523], [5.25, 6.041, 11.434], [8.275, 7.118, 6.627], [8.759, 7.371, 9.771], [1.032, 8.328, 13.031], [4.267, 8.167, 5.184], [3.259, 9.254, 5.934], [3.869, 7.798, 8.303], [1.657, 8.867, 5.823], [5.261, 3.991, 5.938], [2.891, 1.103, 14.888], [2.038, 5.504, 14.568], [1.639, 9.149, 10.562], [4.216, 2.88, 5.312], [2.782, 10.401, 12.555], [2.725, 10.351, 16.022], [0.817, 5.722, 15.626], [3.732, 3.249, 9.907], [1.594, 2.156, 5.706], [10.28, 0.24, 6.06], [2.362, 7.375, 8.73], [4.772, 7.923, 9.644], [7.62, 1.807, 13.566], [8.092, 7.309, 8.248], [8.323, 1.515, 9.167], [6.411, 0.567, 15.613], [3.393, 2.505, 12.584], [3.715, 9.208, 7.505], [4.819, 7.556, 11.262], [10.012, 6.034, 14.666], [5.203, 6.975, 5.863], [8.254, 6.135, 10.623], [8.313, 3.641, 7.832], [10.324, 3.748, 12.691], [7.219, 9.474, 11.415], [0.012, 2.103, 7.857], [10.405, 7.294, 9.81], [4.516, 6.73, 7.303], [3.172, 1.799, 5.983], [5.078, 5.465, 5.238], [3.427, 1.845, 7.594], [2.432, 4.764, 11.567], [3.427, 7.914, 12.008], [3.462, 0.288, 5.427], [4.916, 3.97, 7.55], [9.552, 1.371, 11.807], [6.94, 3.011, 10.904], [9.313, 2.744, 8.725], [10.377, 2.744, 11.456], [0.502, 9.185, 8.165], [0.733, 5.524, 21.127], [4.327, 4.369, 24.003], [1.85, 2.613, 25.761], [4.659, 6.118, 25.815], [9.909, 2.611, 25.815], [1.85, 6.116, 25.762], [2.083, 0.719, 20.327], [9.685, 4.252, 21.578], [3.216, 9.615, 24.288], [7.099, 9.617, 25.759], [5.804, 7.864, 25.389], [0.553, 4.36, 25.39], [4.327, 0.866, 24.004], [1.799, 7.866, 23.802], [0.552, 7.862, 25.389], [5.884, 10.226, 21.186], [8.311, 9.59, 22.214], [0.555, 0.861, 25.391], [8.467, 9.614, 24.288], [9.692, 7.604, 19.556], [7.478, 1.603, 19.415], [9.579, 0.863, 24.003], [7.896, 3.513, 18.437], [7.049, 7.862, 23.802], [1.147, 10.097, 16.225], [1.85, 9.614, 25.761], [9.653, 0.719, 20.772], [7.101, 6.117, 25.762], [9.46, 4.099, 19.642], [0.542, 9.046, 21.571], [6.108, 4.303, 21.797], [7.856, 7.636, 15.527], [5.828, 2.22, 21.831], [9.21, 7.914, 21.455], [2.365, 4.298, 21.592], [3.216, 6.118, 24.288], [5.802, 0.864, 25.39], [4.658, 9.614, 25.815], [7.097, 2.614, 25.76], [4.278, 0.994, 21.401], [2.392, 7.978, 21.418], [9.91, 6.112, 25.813], [1.799, 4.365, 23.805], [4.283, 7.951, 20.461], [8.466, 2.612, 24.289], [8.467, 6.112, 24.288], [4.656, 2.618, 25.816], [6.619, 4.449, 19.882], [0.632, 2.882, 21.855], [1.868, 7.845, 19.457], [9.577, 4.36, 24.004], [6.015, 3.279, 17.666], [3.216, 2.617, 24.288], [7.049, 0.864, 23.804], [8.303, 2.815, 22.147], [5.802, 4.366, 25.391], [2.412, 1.99, 18.646], [7.047, 4.366, 23.805], [3.125, 2.461, 22.248], [1.799, 0.867, 23.803], [9.578, 7.863, 24.001], [5.827, 8.055, 21.723], [8.75, 6.037, 22.169], [2.942, 6.194, 22.216], [7.589, 0.972, 21.362], [0.977, 6.996, 16.644], [4.328, 7.866, 24.001], [9.909, 9.612, 25.814], [0.791, 0.824, 21.815], [4.356, 1.827, 19.549], [4.616, 4.053, 18.916], [5.774, 6.183, 22.229], [8.059, 9.836, 12.763], [10.495, 2.128, 15.927], [3.265, 0.306, 17.517], [3.431, 3.1, 17.339], [4.177, 5.689, 17.9], [5.861, 8.566, 14.982], [9.991, 8.662, 15.226], [9.767, 0.468, 14.339], [0.766, 5.88, 12.516], [2.254, 3.844, 19.558], [5.794, 8.876, 17.492], [8.134, 5.424, 17.539], [4.039, 4.521, 15.55], [9.155, 9.315, 17.37], [5.571, 6.182, 15.245], [4.303, 4.374, 20.919], [0.591, 1.589, 18.034], [7.683, 5.149, 15.338], [3.584, 9.046, 15.634], [5.12, 0.806, 13.483], [6.476, 4.942, 9.971], [8.556, 2.912, 16.623], [3.267, 9.699, 22.191], [0.58, 5.682, 18.75], [7.71, 7.635, 18.125], [0.236, 9.785, 18.817], [9.794, 3.473, 10.071], [5.844, 0.801, 17.857], [3.721, 7.91, 18.036], [7.331, 7.844, 20.523]]}, "structure_after_r2SCAN": {"cell_angstrom": [10.5, 10.5, 31.0], "elements": "Si Si O O O O Si Si O Si Si Si O O Si O O O O O Si Si Si O Si Si O O Si Si O Si O O O O O Si Si O O O O O O O O O O O Si O Si O O O Si O O O Si O O O O O O O O Si Si O O O O O O O O Hf Hf O Hf Hf O O Hf O O Hf Hf O O O Hf O O O O O O O Hf O O Hf Hf Hf Hf O O Hf Hf O O O Hf Hf O O O O O O Hf O O Hf Hf O O O O Hf O O Hf O O O Hf O Hf O O La O O O La La O La O O O La O O O O La O O La O O La La La O La La O", "tags": "010100010111011111010101011000001110111100011011101101011010000110011010122222112222222112211212121211111112222112212221112122121212211111221111111111111111111111111111111111", "positions_angstrom": [[0.085, 1.847, 6.256], [1.16, 8.304, 9.328], [5.733, 1.923, 8.918], [1.456, 2.456, 10.818], [9.48, 2.924, 5.624], [9.494, 8.159, 6.195], [8.336, 3.964, 6.251], [2.256, 9.186, 12.047], [6.788, 7.422, 5.966], [6.328, 2.009, 14.144], [6.952, 1.684, 9.964], [8.886, 0.947, 13.009], [6.843, 3.628, 5.677], [8.316, 8.811, 10.357], [2.717, 3.432, 11.135], [5.9, 3.523, 14.417], [1.046, 4.724, 16.361], [6.626, 0.29, 10.686], [8.656, 5.58, 6.147], [6.104, 8.554, 11.895], [0.212, 9.227, 6.547], [3.618, 1.35, 13.204], [4.4, 2.756, 8.523], [5.214, 6.118, 11.475], [8.275, 7.118, 6.627], [8.786, 7.386, 9.764], [1.094, 8.55, 12.93], [4.267, 8.167, 5.184], [3.259, 9.254, 5.934], [3.869, 7.798, 8.303], [1.657, 8.867, 5.823], [5.261, 3.991, 5.938], [3.047, 1.437, 14.742], [2.209, 5.829, 14.261], [1.723, 9.252, 10.484], [4.216, 2.88, 5.312], [2.855, 10.642, 12.435], [2.961, 10.723, 15.909], [1.049, 6.014, 15.394], [3.79, 3.356, 9.864], [1.594, 2.156, 5.706], [10.28, 0.24, 6.06], [2.362, 7.375, 8.73], [4.801, 7.935, 9.624], [7.746, 2.029, 13.338], [8.092, 7.309, 8.248], [8.337, 1.502, 9.129], [6.486, 0.997, 15.394], [3.379, 2.788, 12.483], [3.715, 9.208, 7.505], [4.868, 7.65, 11.264], [10.177, 6.224, 14.492], [5.203, 6.975, 5.863], [8.277, 6.169, 10.638], [8.313, 3.641, 7.832], [10.46, 3.799, 12.628], [7.304, 9.528, 11.386], [0.012, 2.103, 7.857], [10.442, 7.323, 9.826], [4.516, 6.73, 7.303], [3.172, 1.799, 5.983], [5.078, 5.465, 5.238], [3.427, 1.845, 7.594], [2.348, 4.961, 11.262], [3.516, 8.131, 11.987], [3.462, 0.288, 5.427], [4.916, 3.97, 7.55], [9.663, 1.419, 11.659], [6.981, 2.995, 10.87], [9.313, 2.744, 8.725], [10.458, 2.818, 11.375], [0.502, 9.185, 8.165], [1.044, 6.104, 20.901], [4.642, 4.999, 23.786], [2.166, 3.243, 25.544], [4.975, 6.748, 25.598], [10.224, 3.241, 25.598], [2.166, 6.746, 25.545], [2.382, 1.339, 20.129], [10.016, 4.849, 21.4], [3.532, 10.245, 24.071], [7.415, 10.247, 25.542], [6.12, 8.494, 25.172], [0.868, 4.991, 25.174], [4.642, 1.496, 23.787], [2.114, 8.496, 23.585], [0.867, 8.492, 25.172], [6.182, 10.844, 20.993], [8.624, 10.216, 22.006], [0.87, 1.492, 25.174], [8.783, 10.244, 24.071], [9.998, 8.116, 19.383], [7.742, 2.149, 19.2], [9.894, 1.493, 23.786], [8.238, 4.01, 18.272], [7.365, 8.492, 23.585], [1.394, 10.424, 16.11], [2.166, 10.244, 25.544], [9.96, 1.345, 20.56], [7.416, 6.747, 25.545], [9.789, 4.592, 19.482], [0.842, 9.645, 21.343], [6.414, 4.916, 21.57], [8.11, 7.998, 15.408], [6.131, 2.84, 21.628], [9.512, 8.513, 21.256], [2.688, 4.905, 21.353], [3.531, 6.748, 24.071], [6.117, 1.494, 25.173], [4.974, 10.244, 25.598], [7.412, 3.244, 25.543], [4.583, 1.606, 21.202], [2.695, 8.584, 21.203], [10.225, 6.742, 25.596], [2.115, 4.995, 23.588], [4.59, 8.58, 20.281], [8.781, 3.242, 24.072], [8.782, 6.743, 24.071], [4.972, 3.248, 25.599], [6.943, 4.996, 19.657], [0.953, 3.485, 21.69], [2.167, 8.414, 19.245], [9.892, 4.99, 23.787], [6.386, 3.936, 17.374], [3.532, 3.247, 24.071], [7.364, 1.494, 23.587], [8.608, 3.428, 21.94], [6.117, 4.996, 25.174], [2.693, 2.542, 18.432], [7.362, 4.996, 23.588], [3.452, 3.093, 22.033], [2.115, 1.497, 23.586], [9.893, 8.494, 23.784], [6.136, 8.679, 21.549], [9.063, 6.647, 21.963], [3.244, 6.81, 21.997], [7.89, 1.58, 21.166], [1.196, 7.328, 16.355], [4.643, 8.496, 23.784], [10.224, 10.242, 25.598], [1.086, 1.442, 21.61], [4.671, 2.41, 19.332], [4.954, 4.58, 18.679], [6.084, 6.8, 22.01], [8.122, 9.984, 12.72], [10.708, 2.498, 15.67], [3.519, 0.742, 17.37], [3.827, 3.533, 17.123], [4.407, 6.177, 17.661], [6.121, 8.95, 14.858], [10.246, 8.964, 15.108], [9.888, 0.714, 14.215], [0.749, 6.06, 12.349], [2.538, 4.388, 19.327], [6.106, 9.379, 17.323], [8.619, 5.903, 17.401], [4.242, 4.96, 15.325], [9.418, 9.772, 17.206], [5.795, 6.599, 15.043], [4.618, 4.99, 20.673], [0.913, 2.075, 17.766], [7.878, 5.531, 15.278], [3.834, 9.434, 15.499], [5.222, 1.136, 13.22], [6.449, 4.948, 10.089], [8.83, 3.346, 16.436], [3.564, 10.32, 21.982], [0.825, 6.17, 18.518], [8.019, 8.119, 17.983], [0.536, 10.308, 18.632], [9.794, 3.537, 10.025], [6.099, 1.334, 17.641], [4.052, 8.408, 17.9], [7.638, 8.48, 20.345]]}, "run_times": ["melt and quench of 2 cells with the learned potential PET-MAD, 64 runs (174 atoms): 2,395 to 6,739 s each on 4 vCPUs (AMD EPYC, Intel Xeon).", "r²SCAN relaxation, 128 runs (174 atoms): 139 to 1,175 s each on 16 vCPUs (AMD EPYC, Intel Xeon).", "HSE06 single point, 4 runs (174 atoms): 492 to 1,382 s each on 16 vCPUs (AMD EPYC, Intel Xeon)."]}